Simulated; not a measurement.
{"formula": "Ag2S3", "space_group": "Fdd2", "property": "orbital make-up of the electronic states", "method": {"name": "r²SCAN+rVV10, with Löwdin's projections of the states", "program": "our DFT code", "known_error": "In our tests on 61 crystals, our DFT code and VASP agreed within 0.05 eV on a centre and 1 point on a share nine times in ten, but another choice of orbitals often changes a share by 10 to 60% of itself, and typically moves a centre by 0.1 eV, or by 0.3 for an early metal's d and 0.7 for a metal's p."}, "notes": ["Our DFT code projects the states on free atoms' orbitals, made orthogonal by Löwdin's method, and our own script averages over energy, so counts and shares are approximate.", "A shell's centre is the mean energy of the middle 80% of its filled states, over all its element's atoms, and its marks are the means around their 10% and 90% points. Its count includes its share of the bonds, so a formally empty shell has one too.", "Energies are from the valence-band top, and states are counted down to −12 eV, or −17 for S 3p. A shell may have gaps between its marks, so its centre is a mean and needn't be a level. Weight in a distant band can pull a mark far out, and the centre too.", "The shares of the highest filled and the lowest empty state are means over any states that are degenerate with them. Those within 0.3 eV can differ, since a flatter band nearby can outweigh that state.", "The remaining notes are on the crystal's structure and ground state.", "r²SCAN+rVV10 puts Cu's and Ag's filled d levels too high, so such a compound's gap is typically 0.6 to 1.1 eV too narrow, and can close."], "caution": "Some of these results are doubtful; see the notes after them.", "structure": {"cell": {"a": 12.162, "b": 16.744, "c": 4.385}, "sites": [["Ag", "16b", 0.049, 0.2071, 0], ["S", "8a", 0, 0, 0.3305], ["S", "16b", 0.1077, 0.0624, 0.0461]], "relaxed_in": "r²SCAN+rVV10", "starting_structure": "a calculated one from the Alexandria database"}, "values": {"filled_shells": {"Ag 4d": {"electrons_per_atom": 9.8, "centre_eV": -4.35, "lower_mark_eV": -5.8, "upper_mark_eV": -2.8}, "S 3p": {"electrons_per_atom": 4.3, "centre_eV": -4.44, "lower_mark_eV": -7.6, "upper_mark_eV": -1.3}}, "shares_within_0.3_eV_of_the_valence_band_top_percent": {"S 3p": 78, "Ag 4d": 17, "the rest": 5}, "shares_within_0.3_eV_of_the_conduction_band_bottom_percent": {"S 3p": 49, "Ag 4d": 4, "the rest": 47}, "shares_of_the_highest_filled_state_percent": {"S 3p": 81, "Ag 4d": 17, "the rest": 2}, "shares_of_the_lowest_empty_state_percent": {"S 3p": 29, "Ag 4d": 5, "the rest": 66}}, "ground_state": {"method": "r²SCAN+rVV10", "program": "our DFT code", "energy_above_hull_meV_per_atom": 113, "magnetic_order": "none"}, "notes_on_the_results": {"notes": ["The rest of the states lies in shells that aren't named, such as most elements' outer s, or in no orbital, as between the atoms. At the conduction-band bottom it is so large that the named shells are a poor description. Most metals' empty p shells aren't projected on, so their neighbours' counts and shares take in part of that weight."]}, "run_times": {"this_property": ["Our DFT code, r²SCAN+rVV10 single point with density of states (10 atoms, 7×7×7 k-mesh, 14×14×14 k-mesh for the density of states): 64 s on 16 vCPUs (AMD EPYC)."]}}